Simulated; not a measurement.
{"material": "AlN with Ca on 16.7% of the cation sites and Ti on 16.7% of the cation sites, as a (0001) film at 0% biaxial strain", "wanted": "its permittivity, stiffness and piezoelectric constants", "series": ["AlN with 8 X on cation sites and 8 Ti on cation sites, in a cell of 48 formula units, as a film at 0% strain: the element X changes", "AlN with n Ca on cation sites and n Ti on cation sites, in a cell of 48 formula units, as a film at 0% strain: the number n changes", "AlN with 8 Ca on cation sites and 8 X on cation sites, in a cell of 48 formula units, as a film at 0% strain: the element X changes", "AlN with 8 Ca on cation sites and 8 Ti on cation sites, in a cell of 48 formula units, as a film: the strain changes"], "method": "Plane-wave PAW DFT in our DFT code, at 0 K, in a neutral periodic cell of 48 formula units, Al32Ca8Ti8N48, with a smooth cutoff centred at 570 eV (510 in HSE06). Structures were searched with the learned potential PET-MAD, and relaxed on the forces of r²SCAN+rVV10. The cations are in one fixed quasi-random arrangement. The film is a bulk cell with no surfaces, whose plane is held at this strain from the same composition's stress-free wurtzite phase (positive is tensile). Its height is free. Values in r²SCAN, PBEsol and LDA are each relaxed again in that functional, on its own lattice. Gaps are between the last filled and the first empty level on four k-points that include Γ, after a search for lower electronic states, and HSE06's are on the r²SCAN+rVV10 structures. Optical permittivities and Born charges are by perturbation theory, on k-points that our DFT code refines. The ions' harmonic response, the stiffness and the Berry phases are by finite differences on the k-point (¼, ¼, ¼).", "definitions": "Permittivities are relative and at fixed strain, stiffnesses are at fixed field, and piezoelectric constants are the proper ones. All are those of one domain, with no part from moving walls, hopping defects or a change of phase. Axis 3 is c, from a cation to the anion that it bonds along c, and the tensors are averaged about it. d33f = e33/C33 and e31f = e31 − e33·C13/C33 are a clamped film's, kt² = e33²/(e33² + ε₀·ε33·C33), and the sound speed is the longitudinal one at open circuit. Stiffnesses are the slopes of the stress in the strained state, and C13 is that of σ3. The effective polar frequency is that at which one vibration with all the Born charges' strength would give the ions' part of the permittivity. The shifts are means along axis 3, for a field or a strain along it, and linearity is tested only there. Coordinations are Hoppe's effective ones.", "known_errors": ["Mean errors of r²SCAN+rVV10 against measurements at room temperature, with marks that were set beforehand: undoped wurtzites' stiffness, 5% on 15 values (mark 10%); undoped wurtzites' piezoelectric constants, 17% on 6 values (mark 20%); undoped wurtzites' static permittivity, 8% on 5 values (mark 15%); AlScN's stiffness, 5% on 14 values (mark 10%) and 8% on 6 changes with doping (mark 50%); AlScN's piezoelectric constants e, 10% on 11 values (mark 20%) and 22% on 2 changes with doping (mark 50%); AlScN's piezoelectric constants d, 13% on 7 values (mark 30%); d33 in wurtzite alloys other than AlScN, 57% on 4 values (mark 30%), which misses; their gain in d33, 37% on 6 changes with doping (mark 50%); AlN alloys' coupling, 36% on 7 values (mark 30%) and 65% on 2 changes with doping (mark 50%), which misses; AlN alloys' sound speed, 6% on 5 values (mark 7%) and 20% on 3 changes with doping (mark 50%); AlN alloys' static permittivity, 19% on 8 values (mark 20%); wurtzites' optical permittivity, 12% on 11 values (mark 10%) and 37% on 5 changes with doping (mark 50%), which misses.", "For AlN and its alloys alone, the sizes were off by these amounts: static permittivity −35 to +15% (9 values); constants e −13 to +24% (14 values); constants d −22 to +28% (9 values); coupling −4 to +94% (7 values); stiffness −16 to +14% (19 values); optical permittivity −6 to −3% (3 values).", "Most alloys' measured values are films' or resonators', and laboratories differ by up to about half, so that error may not all be the method's. Strained films, GaN's piezoelectric constants and hosts other than AlN, GaN and ZnO weren't checked against measurements.", "Against denser k-meshes, in three alloys, the semilocal permittivities, stiffnesses and e33 moved by 0.2% at most, and the shears' e by under 2%.", "In 8 polar cells VASP, along our DFT code's patterns of shifts, differed on average by 12.6% in the ions' part of ε33, 1.2% in e33 and 0.3% in C33.", "In 12 nitride alloys, the standard deviation between two or three quasi-random arrangements was 0 to 8% in e33, 1 to 12% in d33f and 0 to 5% in ε33."], "phases": {"wurtzite": {"static_permittivity_33": {"r²SCAN+rVV10": 12.68, "r²SCAN": 12.95, "PBEsol": 13.55, "LDA": 13.15}, "static_permittivity_11": {"r²SCAN+rVV10": 10.16, "r²SCAN": 10.2, "PBEsol": 10.84, "LDA": 10.64}, "optical_permittivity_33": {"r²SCAN+rVV10": 5.36, "r²SCAN": 5.33, "PBEsol": 5.9, "LDA": 5.86}, "optical_permittivity_11": {"r²SCAN+rVV10": 5.17, "r²SCAN": 5.14, "PBEsol": 5.66, "LDA": 5.62}, "e33_C_per_m2": {"r²SCAN+rVV10": 1.49, "r²SCAN": 1.37, "PBEsol": 1.62, "LDA": 1.75}, "e31_C_per_m2": {"r²SCAN+rVV10": -0.59, "r²SCAN": -0.59, "PBEsol": -0.61, "LDA": -0.64}, "e15_C_per_m2": {"r²SCAN+rVV10": -0.29, "r²SCAN": -0.27, "PBEsol": -0.31, "LDA": -0.33}, "d33f_pm_per_V": {"r²SCAN+rVV10": 6.12, "r²SCAN": 5.67, "PBEsol": 7.28, "LDA": 7.59}, "e31f_C_per_m2": {"r²SCAN+rVV10": -1.29, "r²SCAN": -1.22, "PBEsol": -1.43, "LDA": -1.56}, "thickness_coupling_kt2_percent": {"r²SCAN+rVV10": 7.5, "r²SCAN": 6.4, "PBEsol": 8.9, "LDA": 10.2}, "C33_GPa": {"r²SCAN+rVV10": 243, "r²SCAN": 242, "PBEsol": 222, "LDA": 230}, "C11_GPa": {"r²SCAN+rVV10": 289, "r²SCAN": 287, "PBEsol": 272, "LDA": 286}, "C12_GPa": {"r²SCAN+rVV10": 135, "r²SCAN": 131, "PBEsol": 131, "LDA": 140}, "C13_GPa": {"r²SCAN+rVV10": 114, "r²SCAN": 111, "PBEsol": 113, "LDA": 121}, "C44_GPa": {"r²SCAN+rVV10": 85, "r²SCAN": 86, "PBEsol": 79, "LDA": 83}, "sound_speed_along_c_km_per_s": {"r²SCAN+rVV10": 8.89, "r²SCAN": 8.85, "PBEsol": 8.57, "LDA": 8.68}, "gap_eV": {"r²SCAN+rVV10": 1.61, "r²SCAN": 1.62, "PBEsol": 1.36, "LDA": 1.33, "HSE06": 2.49}, "lattice_constants_A": {"r²SCAN+rVV10": [3.25, 5.098], "r²SCAN": [3.254, 5.11], "PBEsol": [3.255, 5.09], "LDA": [3.229, 5.04]}, "what_explains_them_in_r²SCAN+rVV10": {"c_over_a": 1.569, "mean_u": 0.3878, "least_and_most_buckling_of_a_column_A": [0.17, 0.73], "volume_per_cation_site_A3": 23.31, "density_g_per_cm3": 3.323, "by_element": {"Al": {"coordination": 3.9, "bond_A": 1.903, "bader_charge_e": 2.49, "born_charge_11_33_e": [2.67, 2.78], "shift_against_N_pm_per_MV_per_cm": 0.3, "shift_against_N_pm_per_percent_of_strain": 0.76}, "Ca": {"coordination": 4.0, "bond_A": 2.273, "bader_charge_e": 1.43, "born_charge_11_33_e": [2.21, 2.29], "shift_against_N_pm_per_MV_per_cm": 0.41, "shift_against_N_pm_per_percent_of_strain": 2.16}, "Ti": {"coordination": 3.8, "bond_A": 1.924, "bader_charge_e": 2.02, "born_charge_11_33_e": [3.39, 3.58], "shift_against_N_pm_per_MV_per_cm": 0.33, "shift_against_N_pm_per_percent_of_strain": 1.42}, "N": {"coordination": 3.5, "bond_A": 1.918, "bader_charge_e": -2.23, "born_charge_11_33_e": [-2.71, -2.83]}}, "mean_stress_in_the_plane_GPa": 0.0, "effective_polar_frequency_11_33_per_cm": [579, 497], "ions'_part_of_the_permittivity_33": {"linear": 7.32, "between fields of ±1 MV/cm": 7.33}, "with_the_ions_clamped": {"e33_C_per_m2": -0.59, "C33_GPa": 376}, "ions'_part_of_e33_C_per_m2": {"linear": 2.08, "between strains of ±0.5%": 2.08}}}}, "changes": {"from": "AlN with Ca on 16.7% of the cation sites and Ti on 16.7% of the cation sites, stress-free", "the wurtzite phase's static permittivity along c": {"r²SCAN+rVV10": 0.0, "r²SCAN": 0.0, "PBEsol": 0.0, "LDA": -0.01, "methods_agree_on_the_sign": "too close to tell"}, "the wurtzite phase's e33, in C/m²": {"r²SCAN+rVV10": 0.0, "r²SCAN": 0.0, "PBEsol": 0.01, "LDA": 0.01, "methods_agree_on_the_sign": "too close to tell"}, "the wurtzite phase's d33 with its plane clamped, in pm/V": {"r²SCAN+rVV10": 0.0, "r²SCAN": 0.01, "PBEsol": 0.0, "LDA": 0.01, "methods_agree_on_the_sign": "too close to tell"}, "the wurtzite phase's thickness coupling kt², in %": {"r²SCAN+rVV10": 0.0, "r²SCAN": 0.1, "PBEsol": 0.0, "LDA": 0.0, "methods_agree_on_the_sign": "too close to tell"}, "the wurtzite phase's C33, in GPa": {"r²SCAN+rVV10": 0, "r²SCAN": 0, "PBEsol": 0, "LDA": 0, "methods_agree_on_the_sign": "too close to tell"}}, "r²SCAN+rVV10_structure_of_the_wurtzite_phase": {"cell_A": [[9.75, 0.0, 0.0], [0.0, 11.258, 0.0], [0.0, 0.0, 10.195]], "fractional_positions": {"Al": "0.9970 0.0059 0.9996; 0.1688 0.2442 0.0033; 0.0024 0.1572 0.2495; 0.9940 0.0046 0.5027; 0.1596 0.2570 0.5043; 0.9976 0.1711 0.7492; 0.1585 0.4176 0.7425; 0.9851 0.6705 0.2607; 0.1584 0.9209 0.2540; 0.9937 0.4993 0.5106; 0.9918 0.6662 0.7408; 0.1535 0.9136 0.7490; 0.3304 0.1620 0.2583; 0.5062 0.4117 0.2586; 0.5066 0.2522 0.4960; 0.3338 0.4993 0.0179; 0.5065 0.7349 0.0023; 0.5107 0.9207 0.2626; 0.5157 0.7511 0.4976; 0.5146 0.9015 0.7458; 0.8382 0.2505 0.9936; 0.6699 0.1619 0.2581; 0.6722 0.0006 0.5036; 0.8356 0.2454 0.5014; 0.6722 0.1710 0.7408; 0.8362 0.4147 0.7446; 0.6639 0.4930 0.0025; 0.8308 0.9225 0.2629; 0.6754 0.4989 0.5009; 0.8299 0.7558 0.5090; 0.6741 0.6630 0.7452; 0.8395 0.9271 0.7451", "Ca": "0.1622 0.4074 0.2427; 0.3390 0.9876 0.9891; 0.3350 0.9957 0.4931; 0.3337 0.1589 0.7353; 0.5071 0.4202 0.7501; 0.3350 0.6937 0.7585; 0.6636 0.0091 0.9889; 0.8228 0.7596 0.9829", "Ti": "0.9972 0.4986 0.9907; 0.1559 0.7462 0.0127; 0.1525 0.7505 0.4926; 0.5024 0.2568 0.0103; 0.3382 0.6711 0.2402; 0.3277 0.5001 0.4992; 0.8323 0.4119 0.2473; 0.6723 0.6660 0.2536", "N": "0.9942 0.9965 0.1913; 0.1652 0.2179 0.1840; 0.9991 0.1673 0.4377; 0.1560 0.4248 0.4599; 0.0052 0.0100 0.6865; 0.1405 0.2635 0.6870; 0.0043 0.1718 0.9399; 0.1697 0.4163 0.9576; 0.9722 0.5168 0.1800; 0.1511 0.7491 0.2066; 0.9847 0.6595 0.4460; 0.1322 0.9056 0.4348; 0.9965 0.5018 0.6983; 0.1315 0.7596 0.6723; 0.0177 0.6529 0.9270; 0.1385 0.8966 0.9411; 0.3353 0.9915 0.2300; 0.5044 0.2471 0.2074; 0.3288 0.1982 0.4411; 0.5107 0.4214 0.4456; 0.3327 0.9549 0.7195; 0.5242 0.2413 0.6707; 0.3413 0.1896 0.9566; 0.4937 0.4211 0.9789; 0.3570 0.5091 0.2075; 0.5105 0.7528 0.1963; 0.3377 0.6751 0.4376; 0.5319 0.9040 0.4405; 0.3087 0.5020 0.6770; 0.5341 0.7482 0.6728; 0.3272 0.6651 0.9948; 0.5158 0.8749 0.9250; 0.6704 0.0024 0.2128; 0.8370 0.2471 0.1872; 0.6745 0.1671 0.4411; 0.8381 0.4124 0.4368; 0.6716 0.0035 0.6929; 0.8375 0.2521 0.6884; 0.6687 0.2022 0.9280; 0.8311 0.4160 0.9394; 0.6684 0.4941 0.1954; 0.8285 0.7566 0.2149; 0.6753 0.6616 0.4386; 0.8360 0.9185 0.4517; 0.7006 0.5105 0.6776; 0.8345 0.7551 0.6994; 0.6425 0.6390 0.9305; 0.8544 0.9405 0.9205"}}, "run_times": ["one phase's search with PET-MAD, and its r²SCAN+rVV10 relaxations in our DFT code, 2 runs (96 atoms): 181 to 259 s each on 8 vCPUs (AMD EPYC).", "one phase's r²SCAN+rVV10 relaxations in our DFT code as a clamped film, with starts and steps from PET-MAD (96 atoms): 120 s on 8 vCPUs (AMD EPYC).", "r²SCAN+rVV10 relaxations and responses to fields and strains, for 1 phase, in our DFT code (96 atoms): 1,972 s on 16 vCPUs (Intel Xeon).", "the phases relaxed again in r²SCAN, in our DFT code, with steps from PET-MAD (96 atoms): 87 s on 8 vCPUs (Intel Xeon).", "r²SCAN relaxations and responses to fields and strains, for 1 phase, in our DFT code (96 atoms): 991 s on 16 vCPUs (AMD EPYC 9755).", "the phases relaxed again in PBEsol, in our DFT code, with steps from PET-MAD (96 atoms): 132 s on 8 vCPUs (Intel Xeon).", "PBEsol relaxations and responses to fields and strains, for 1 phase, in our DFT code (96 atoms): 1,370 s on 16 vCPUs (Intel Xeon).", "the phases relaxed again in LDA, in our DFT code, with steps from PET-MAD (96 atoms): 140 s on 8 vCPUs (Intel Xeon).", "LDA relaxations and responses to fields and strains, for 1 phase, in our DFT code (96 atoms): 439 s on 16 vCPUs (Intel Xeon).", "HSE06 single points in our DFT code, with a search for lower electronic states (96 atoms): 217 s on 16 vCPUs (Intel Xeon 6975P-C)."]}